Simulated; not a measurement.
{"formula": "Y6Ge2SbSe3", "space_group": "C2/m", "property": "orbital make-up of the electronic states", "method": {"name": "r²SCAN+rVV10, with Löwdin's projections of the states", "program": "our DFT code", "known_error": "In our tests on 61 crystals, our DFT code and VASP agreed within 0.05 eV on a centre and 1 point on a share nine times in ten, but another choice of orbitals often changes a share by 10 to 60% of itself, and typically moves a centre by 0.1 eV, or by 0.3 for an early metal's d and 0.7 for a metal's p."}, "notes": ["Our DFT code projects the states on free atoms' orbitals, made orthogonal by Löwdin's method, and our own script averages over energy, so counts and shares are approximate.", "A shell's centre is the mean energy of the middle 80% of its filled states, over all its element's atoms, and its marks are the means around their 10% and 90% points. Its count includes its share of the bonds, so a formally empty shell has one too.", "Energies are from the Fermi level, and states are counted down to −17 eV. A shell may have gaps between its marks, so its centre is a mean and needn't be a level. Weight in a distant band can pull a mark far out, and the centre too.", "Densities of states are of both spins, and are converged to about 5%, except beside narrow peaks and in dips. Those at the Fermi level are averaged over about 0.1 eV, so beside a steep edge they take in its tail.", "The rest of the states lies in shells that aren't named, such as most elements' outer s, or in no orbital, as between the atoms. Most metals' empty p shells aren't projected on, so their neighbours' counts and shares take in part of that weight.", "The d shell of Y is wide enough to take in part of the neighbours' states, so its weight in the filled states and at the Fermi level can be too high.", "These states are calculated without spin–orbit coupling, which would split Sb 5p and Se 4p."], "values": {"filled_shells": {"Y 4d": {"electrons_per_atom": 2.0, "centre_eV": null, "lower_mark_eV": null, "upper_mark_eV": -0.9}, "Ge 4s": {"electrons_per_atom": 1.4, "centre_eV": -8.22, "lower_mark_eV": -8.6, "upper_mark_eV": -7.2}, "Ge 4p": {"electrons_per_atom": 3.3, "centre_eV": -1.78, "lower_mark_eV": -3.2, "upper_mark_eV": -1.0}, "Sb 5s": {"electrons_per_atom": 1.5, "centre_eV": -9.79, "lower_mark_eV": -10.0, "upper_mark_eV": -8.7}, "Sb 5p": {"electrons_per_atom": 3.9, "centre_eV": -2.76, "lower_mark_eV": -4.3, "upper_mark_eV": -1.6}, "Se 4p": {"electrons_per_atom": 4.7, "centre_eV": -4.54, "lower_mark_eV": -5.4, "upper_mark_eV": -3.2}}, "states_at_the_fermi_level_per_eV_per_atom": 0.18, "mean_states_per_eV_per_atom_in_ranges_from_the_fermi_level": {"−1.5 to 0 eV": 0.32, "−0.3 to 0 eV": 0.16, "0 to 0.3 eV": 0.25, "0 to 1.5 eV": 0.39}, "shares_at_the_fermi_level_percent": {"Y 4d": 79, "Ge 4p": 7, "Se 4p": 5, "Sb 5p": 3, "the rest": 5}, "states_at_the_fermi_level_per_eV_per_atom_of_its_element": {"Y 4d": 0.28, "Ge 4s": 0.001, "Ge 4p": 0.08, "Sb 5s": 0.001, "Sb 5p": 0.07, "Se 4p": 0.038}}, "structure": {"cell": {"a": 18.12, "b": 4.155, "c": 8.333, "beta": 103.06}, "sites": [["Y", "4i", 0.1702, 0, 0.0992], ["Y", "4i", 0.1708, 0, 0.5759], ["Y", "4i", 0.4942, 0, 0.7406], ["Ge", "4i", 0.333, 0, 0.6656], ["Sb", "2a", 0, 0, 0], ["Se", "2c", 0, 0, 0.5], ["Se", "4i", 0.3354, 0, 0.1664]], "relaxed_in": "r²SCAN+rVV10", "starting_structure": "a calculated one from the Alexandria database"}, "ground_state": {"method": "r²SCAN+rVV10", "program": "our DFT code", "energy_above_hull_meV_per_atom": 22, "magnetic_order": "none"}, "notes_on_the_results": {"notes": ["Part of Y 4d lies far down, among the s bands, which pull its lower mark down to −8.6 eV, and can pull its centre too, which comes out at −3.11 eV, so neither is given as a value.", "Within 1.5 eV of the Fermi level the density of states, per eV and atom and averaged over about 0.1 eV, is highest (0.78) at the lower end of that range. Within 1.5 eV of the Fermi level it is lowest (0.11) at −0.50 eV."]}, "run_times": {"this_property": ["Our DFT code, r²SCAN+rVV10 single point with density of states (12 atoms, 405 k-points, 2,048-point k-mesh for the density of states): 1.9 min on 16 vCPUs (AMD EPYC)."]}}